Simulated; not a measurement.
{"material": "amorphous Hf₇₈Y₂₂ oxynitride with 33% N", "nominal_atomic_percent": {"Hf": 29.74, "N": 20.42, "O": 41.45, "Y": 8.39}, "how_its_cells_were_made": "The learned potential PET-MAD-S 1.6 cooled 6 melts of about 100 atoms (starting temperature 4500 K) at 99 to 300 K/ps, with its pressure corrected to DFT's, to 45% of their starting temperature, and then to 300 K in a few ps. VASP, in r²SCAN+rVV10 without spin, then relaxed each glass's atoms and volume at 0 K. Springs kept the hot anions from pairing. So fast a quench leaves more disorder than a real glass has, and the composition may really crystallise or unmix.", "cell": "Number 3 of 6. One cell's values scatter about the glass's.", "atoms_in_the_cell": {"Hf": 30, "N": 20, "O": 42, "Y": 8}, "structure": {"method": "A learned potential's quench, last relaxed in r²SCAN+rVV10 by our DFT code.", "cubic_cell_side_angstrom": 10.92, "positions_angstrom": {"Hf": [[1.31, 0.15, 7.2], [2.33, 7.86, 1.94], [8.86, 4.66, 10.3], [5.25, 2.35, 2.53], [4.93, 7.16, 7.55], [4.65, 10.2, 7.58], [2.86, 4.73, 7.85], [1.78, 9.38, 10.12], [10.04, 0.84, 4.83], [3.97, 5.39, 0.02], [10.3, 1.06, 10.06], [8.63, 9.55, 7.61], [5.45, 8.09, 2.5], [9.82, 7.73, 10.75], [1.04, 4.26, 0.09], [10.88, 6.9, 7.8], [7.01, 5.44, 1.85], [7.53, 10.77, 1.84], [4.24, 2.59, 6.03], [2.0, 1.29, 1.63], [2.73, 4.48, 2.85], [7.71, 7.96, 4.89], [6.9, 0.11, 5.14], [3.18, 1.79, 9.08], [4.42, 10.77, 0.4], [10.74, 8.61, 5.27], [2.91, 7.39, 5.13], [10.58, 9.99, 1.73], [9.04, 2.42, 7.36], [5.44, 5.49, 4.83]], "N": [[8.23, 1.53, 5.81], [1.31, 3.27, 1.8], [10.23, 3.14, 10.43], [3.25, 0.93, 7.0], [3.73, 8.6, 3.41], [0.36, 8.08, 1.33], [2.64, 3.8, 9.81], [3.96, 8.75, 6.26], [3.27, 8.88, 0.47], [3.84, 5.87, 6.3], [2.52, 0.56, 10.77], [3.87, 0.8, 2.35], [5.42, 6.57, 0.98], [6.46, 6.78, 6.08], [4.95, 0.74, 9.45], [6.74, 6.79, 3.45], [9.22, 7.61, 6.64], [2.37, 5.83, 1.17], [6.7, 10.0, 6.86], [10.2, 2.6, 4.0]], "O": [[9.5, 7.59, 3.97], [3.86, 3.16, 3.99], [0.85, 5.14, 7.56], [8.76, 0.82, 8.67], [7.13, 1.54, 3.22], [10.83, 1.77, 6.58], [9.31, 0.1, 2.99], [6.09, 3.81, 5.8], [5.09, 8.75, 8.9], [5.07, 0.9, 5.07], [3.7, 6.21, 9.04], [8.88, 4.72, 2.66], [9.19, 4.18, 6.26], [10.74, 9.98, 10.53], [0.59, 7.73, 9.47], [2.47, 9.81, 8.37], [10.65, 9.77, 7.43], [1.21, 7.88, 3.87], [6.02, 1.17, 0.97], [6.05, 9.47, 1.05], [4.35, 3.77, 1.34], [8.46, 8.67, 9.38], [6.37, 6.3, 8.83], [8.17, 6.51, 0.42], [7.37, 3.79, 0.48], [0.98, 1.27, 8.83], [0.01, 1.02, 1.09], [8.74, 9.17, 1.18], [4.37, 3.25, 7.94], [1.2, 7.61, 6.37], [8.49, 0.98, 0.41], [8.94, 9.87, 5.32], [1.42, 10.53, 2.67], [10.49, 5.69, 0.39], [0.88, 10.53, 5.2], [6.78, 9.54, 3.66], [2.41, 3.42, 6.25], [3.84, 6.06, 3.62], [6.23, 4.14, 3.23], [9.39, 6.07, 8.95], [1.19, 5.15, 3.98], [7.94, 3.59, 8.69]], "Y": [[7.98, 3.41, 4.46], [9.64, 2.6, 1.89], [6.88, 1.92, 10.01], [0.44, 3.87, 5.57], [7.82, 5.63, 7.39], [3.18, 10.55, 4.22], [6.54, 7.88, 10.3], [10.61, 6.21, 2.7]]}}, "density": {"method": "The volume that VASP's r²SCAN+rVV10 gave after the learned potential's quench.", "known_error": "It was 4% from the measured density (root mean square) in 45 oxide glasses and dense films.", "g_per_cm3": 8.95}, "thermal_conductivity": {"method": "Calculated by the harmonic theory of Allen and Feldman, in r²SCAN+rVV10 without spin, by our plane-wave PAW DFT code. That relaxed the cell's atoms again at its volume, to 0.003 eV/Å, and found its force constants by perturbation theory, at 500 eV and Γ. They were interpolated to 4×4×4 wavevectors, with the long-ranged forces of the Born charges. A mode's diffusivity sums its couplings to the others by the heat flux, and we gave that sum's delta function a Gaussian's standard deviation of 1.1 meV, which is four spacings of the lower half of the modes. The modes have Bose–Einstein statistics, and the structure is frozen at every temperature. Anharmonicity, the long free paths of sound waves, any electrons' heat and a film's interfaces are left out.", "known_error": "It usually reads low, and it failed its check on films. For about 55 bulk oxide glasses at room temperature, it gave a median 0.8 of the measured value, and 0.65 to 1.1 for eight in ten. About a quarter of those were measured as diffusivities, which we multiplied by our own heat capacities. For 19 oxide and nitride films the median was 0.8 too, but that range was 0.5 to 1.6, and it predicted the changes between one laboratory's films no better than assuming none. In–Zn and In–Ga–Zn oxides read 0.45 to 0.75, and no oxide of Hf or Zr could be checked. Other temperatures are nearly unchecked, and the cold values can be much lower still, as Si₃N₄'s was at 100 K.", "at_300_k_w_per_m_k": 0.804, "along_x_y_and_z_at_300_k_w_per_m_k": [0.849, 0.748, 0.815], "by_temperature_w_per_m_k": {"100 K": 0.421, "150 K": 0.565, "200 K": 0.672, "250 K": 0.749, "300 K": 0.804, "400 K": 0.872, "500 K": 0.91, "600 K": 0.932}}, "dielectric_response": {"method": "Perturbation theory in r²SCAN+rVV10 by our DFT code, on a shifted 2×2×2 mesh, with the ions' part from the harmonic modes at Γ. One soft mode can dominate that part in a cell.", "known_error": "These weren't themselves checked against measurements. In 356 oxide cells both constants were a median 2% above those of a method in VASP, whose static constant erred by about 25% against measured oxides. That one was 1.6 to 1.8 times too high for five of nine films with much La or Zr, and only 0.4 to 0.6 of the four highest measured constants, those of Nb₂O₅, SrTa₂O₆, LaLuO₃ and a bismuth borate.", "electronic_dielectric_constant": 5.27, "static_dielectric_constant": 24.1, "mean_born_charges_e": {"Hf": 4.76, "N": -3.18, "O": -2.63, "Y": 3.91}}, "notes_on_the_results": {"remarks": ["1 of the 6 melts showed Bragg peaks at first, and ended amorphous only when cooled again, faster."]}, "run_times": ["r²SCAN+rVV10 relaxation, perturbation theory with a field and Allen–Feldman sums in our DFT code (100 atoms): 1,043 s on 16 vCPUs (AMD EPYC)."]}